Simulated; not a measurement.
{"formula": "Ba2GaSb2", "space_group": "C2/m", "property": "Mössbauer parameters", "of": {"nucleus": "121Sb"}, "method": {"name": "r²SCAN+rVV10", "program": "dft", "known_error": "In our tests its isomer shifts missed 16 measured ones by 0.5 mm/s on average, and its quadrupole couplings missed 83 measured ones of various elements, three of them Sb's, by 10% in the median."}, "notes": ["The parameters are for atoms at rest. Velocities are for the γ ray of 37.13 keV. The coupling is eQVzz, for the ground level's tabulated quadrupole moment Q of −543 mb (Stone, IAEA, INDC(NDS)-0833, 2021). A site's number counts its element's sites in the structure's order.", "The isomer shift is against InSb, from the density at the nucleus by a straight line that is fitted to the measured shifts of 16 sites. In our tests that line put InSb itself at +0.47 mm/s, and not at zero. How well it ranks similar crystals hasn't been tested.", "Spin–orbit coupling is left out, which can move the gradients at and beside Sb. In our tests it moved some heavy elements' by next to nothing, and Bi's in Bi₂Se₃ by over half.", "Where the asymmetry is near 1, the signs and Vzz's axis say little."], "structure": {"cell": {"a": 12.857, "b": 4.519, "c": 13.156, "beta": 114.35}, "sites": [["Ba", "4i", 0.0786, 0, 0.4117], ["Ba", "4i", 0.3322, 0, 0.8557], ["Ga", "4i", 0.4265, 0, 0.217], ["Sb", "4i", 0.0768, 0, 0.8963], ["Sb", "4i", 0.3285, 0, 0.359]], "relaxed_in": "r²SCAN+rVV10", "starting_structure": "a calculated one from the Alexandria database"}, "values": {"sites": {"Sb1": {"isomer_shift_mm_per_s": 0.02, "quadrupole_coupling_mm_per_s": 9.21, "Vzz_1e21_V_per_m2": -21.0, "asymmetry": 0.84, "Vzz_axis": "along a"}, "Sb2": {"isomer_shift_mm_per_s": 0.78, "quadrupole_coupling_mm_per_s": -9.38, "Vzz_1e21_V_per_m2": 21.4, "asymmetry": 0.64, "Vzz_axis": "towards a neighbouring Ga"}}, "mean_isomer_shift_mm_per_s": 0.4}, "ground_state": {"method": "r²SCAN+rVV10", "program": "dft", "energy_above_hull_meV_per_atom": 100, "magnetic_order": "none"}, "notes_on_the_results": {"notes": ["By Löwdin's projections, Sb1's valence shell holds 1.52 s and 3.56 p electrons, of which the p orbital along the axis of Vzz holds 1.34 electrons, and the two across it 1.11 each on average; Sb2's valence shell holds 1.50 s and 3.74 p electrons, of which the p orbital along the axis of Vzz holds 1.09 electrons, and the two across it 1.33 each on average. These counts move charge from anions to cations, so they compare only between sites with like neighbours, and to about 0.03 electron. In our tests such counts followed large changes of a gradient, but not always those of about 10%. In a few test crystals an s electron was worth about −19 mm/s of shift, and a p electron +1."]}, "run_times": {"this_property": ["r²SCAN+rVV10 single point with electric field gradients, 2 runs (10 atoms): 39 s (540 k-points) and 78 s (1,152 k-points) on 16 vCPUs (Intel Xeon).", "r²SCAN+rVV10 single point (10 atoms, 288 k-points): 49 s on 16 vCPUs (Intel Xeon).", "Together these used 44 vCPU-minutes."]}}